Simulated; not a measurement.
{"step": "cyclo[CH(SiCl3)CHCHCHCH]* → cyclo[CH(SiCl2)CHCHCHCH]* + Cl*", "face": "δ-Ni₂Si(100)", "about": "Part of a network of reactions for the thermal atomic layer deposition of Ni2Si on itself. The slab was cut from the crystal at rev-vdW-DF2's lattice (a = 5.016, b = 3.715, c = 7.040 Å), and is 6.9 Å thick, with its lowest 44% of atoms held and Ni outermost. In rev-vdW-DF2 it had the lowest surface energy, by only 1 to 3%, of 57 endings of 9 low-index faces that aren't polar, each in its smallest cell, at chemical potentials midway between those of the film's equilibria with its two neighbouring solids. In rev-vdW-DF2's tests of this slab with Cl, CO and an adatom, a finer k-mesh than the energies' moved an energy of adsorption by up to 0.007 eV (0.5%), a wider cell (where the site was the same) by 0.009 eV (0.7%), and more held layers by 0.07 eV (5.0%), where the percentages are of those energies' mean size. The film is taken to be this form of the crystal, though it may grow in another, or be amorphous.", "method": "Plane-wave PAW DFT in our DFT code. rev-vdW-DF2 made the structures and vibrations, from starts that learned potentials proposed, and r²SCAN+rVV10, optB88-vdW and RPBE are single points on those structures. optB88-vdW is close kin to rev-vdW-DF2, so their agreement shows little, and RPBE has no dispersion, so it binds large fragments too weakly. A star marks what is adsorbed. Each fragment is alone in its cell on a clean face, where a film that grows is crowded and rough. Energies are electronic, with no zero-point energy unless they say so. The slab is Ni48Si24, with its lowest 32 atoms held, in a cell of 1.05 nm² by 25 Å, with a dipole correction. Its k-mesh is 2×2 shifted for structures and 3×3 for energies, which are extrapolated from a Gaussian smearing of 0.2 eV. Each energy had a search for lower electronic states. rev-vdW-DF2's also tested for a magnet, and the other methods have spin only where it found one. Wavenumbers are with the slab held still, so by the reduced mass the stretch of a bond to one of its atoms is too low, by up to about half where that atom is much the lighter. Reactants and products are each at their lowest found, and apart, from runs that aren't among those timed here. For a metal complex that any cycle doses, a whole silane, H2, O2, O3 and N2O, that is only among the forms in which it lands from the gas. Free molecules and solids were relaxed in rev-vdW-DF2 too, in cells and meshes of their own, and each method has one cutoff for them and the slab. Atoms count as bonded within 1.22 times the sum of their covalent radii plus 0.1 Å, and hollows of different stacking aren't told apart.", "search": "The learned potential PET-MAD began 18 scans and 40 guesses with the bonds half made, and refined the lowest, which it also tried at 24 other places. Another learned potential climbed from 32 copies of the lowest tops. DFT tried 4 of the lowest paths, and a lower one may exist. Moves between sites and conformers are taken to be faster than the step. One calculator jumped between all these structures, which is the likely cause of any warning on its trajectory's energy.", "known_errors": ["Against 15 barriers of small molecules on Ru, Rh, Ir and NiAl, derived from measurements (three are those of functionals that match molecular beams, one of them RPBE), the mean absolute error was 0.41 eV (46% of the mean size) in rev-vdW-DF2, 0.50 (55%) in r²SCAN+rVV10, 0.35 (39%) in optB88-vdW and 0.16 (18%) in RPBE. On average rev-vdW-DF2 put the 7 from the gas 0.56 eV (77%) too low, the 5 splittings on the surface 0.29 eV (31%) too low and the 3 recombinations 0.28 eV (22%) too high. In rev-vdW-DF2, 29 differences between them of over 0.2 eV (0.87 on average) were 58% off, and 86% had the right sign. So rev-vdW-DF2 missed our pass mark (0.2 eV and 25%, with differences under 50% off and 85% right in sign). RPBE met it. Trends between faces are barely tested. No measured case had a halogen, a precursor or a large ligand, or was on Mo or a silicide.", "A random 162 steps were searched again on PET-MAD alone, about three times as hard and from another seed. In rev-vdW-DF2 its top was over 0.1 eV lower (about 14% of a typical barrier) in 24, and that much higher in 11. Only 10 of the lower ones were converged saddles that lead to the products, and those were at most 0.5 eV lower.", "As a test of the program alone, VASP made r²SCAN+rVV10 single points on the same structures for 1099 steps of smaller fragments without spin. Its barriers differed from our DFT code's by a mean 0.004 eV (0.6% of their mean size), and by at most 0.03."], "outcome": "The top is a saddle that was converged on DFT's forces, with a negative curvature along its mode. DFT relaxations from its two sides gave the structures before and after it. Those could stop at 0.05 eV/Å, so either may be a shelf and no true minimum.", "top_above_the_reactants_eV": {"r²SCAN+rVV10": 1.44, "optB88-vdW": 1.27, "RPBE": 1.76}, "top_above_the_free_molecule_eV": {"r²SCAN+rVV10": -1.02, "optB88-vdW": -0.91, "RPBE": 0.95, "signs": "differ, but only by RPBE's"}, "reaction_energy_eV": {"rev-vdW-DF2": -1.19, "r²SCAN+rVV10": -1.31, "optB88-vdW": -1.06, "RPBE": -0.64, "range": "0.67 eV, 64% of their mean size (0.25 eV without RPBE)", "signs": "agree"}, "rates": {"about": "By transition-state theory, at kT/h over the highest in free energy of the top and the two sides, with no tunnelling, diffusion or count of equivalent paths. Where two fragments meet, a constant is per site, and is to be multiplied by both coverages. The adsorbate's atoms vibrate harmonically on a rigid slab, with imaginary modes and those under 50 cm⁻¹ raised to that, which understates the entropy of what is loosely bound.", "°C": [200, 300, 400], "forward": {"rev-vdW-DF2_zero_point_change_to_the_top_eV": -0.06, "rev-vdW-DF2_prefactor_over_the_top_at_300_°C_per_s": "5.2e+12", "log10_rate_constant_per_s": {"rev-vdW-DF2": [0.3, 2.5, 4.1], "r²SCAN+rVV10": [-2.1, 0.6, 2.4], "optB88-vdW": [-0.3, 2.0, 3.7], "RPBE": [-5.5, -2.3, 0.0], "range": [5.8, 4.8, 4.1], "range_without_RPBE": [2.4, 1.9, 1.7]}}, "backward": {"rev-vdW-DF2_zero_point_change_to_the_top_eV": -0.03, "rev-vdW-DF2_prefactor_over_the_top_at_300_°C_per_s": "1.7e+13", "log10_rate_constant_per_s": {"rev-vdW-DF2": [-12.1, -7.7, -4.5], "r²SCAN+rVV10": [-15.7, -10.7, -7.1], "optB88-vdW": [-11.3, -7.0, -4.0], "RPBE": [-12.1, -7.6, -4.5], "range": [4.4, 3.7, 3.1], "range_without_RPBE": [4.4, 3.7, 3.1]}}, "from_the_gas": {"about": "Of an ideal gas that is trapped at every collision, and then either leaves or takes this step, on 15 sites a nm².", "collisions_per_site_and_s_at_10_Pa": [5700.0, 5200.0, 4800.0], "log10_chance_per_collision": {"rev-vdW-DF2": [0.0, 0.0, 0.0], "r²SCAN+rVV10": [0.0, 0.0, 0.0], "optB88-vdW": [0.0, 0.0, -0.1], "RPBE": [-16.3, -14.4, -13.1], "range": [16.3, 14.4, 13.1], "range_without_RPBE": [0.0, 0.0, 0.1]}}}, "in_rev-vdW-DF2": {"apart": {"cyclo[CH(SiCl3)CHCHCHCH]*": "C to 1 Ni (×4)", "Cl*": "Cl to 2 Ni", "cyclo[CH(SiCl2)CHCHCHCH]*": "Si to 2 Ni and 1 Si; Cl to 1 Ni; C to 1 Ni (×4)"}, "along_the_path": {"before": {"eV_against_the_top_on_the_structures_mesh": -1.18, "parting_Si2–Cl4_Å": 2.05, "bonded": "C to 1 Ni (×4)"}, "top": {"eV_against_the_top_on_the_structures_mesh": 0.0, "parting_Si2–Cl4_Å": 2.67, "bonded": "Cl to 1 Ni; Cl to 2 Ni; C to 1 Ni (×4)"}, "after": {"eV_against_the_top_on_the_structures_mesh": -0.11, "parting_Si2–Cl4_Å": 3.39, "bonded": "Cl to 1 Ni; Cl to 2 Ni; C to 1 Ni (×4)"}}, "at_the_top": {"bonds_to_the_slab_Å": {"Cl1–Ni(s)": [2.42], "Cl4–Ni(s)": [2.3, 2.52], "C7–Ni(s)": [2.12], "C9–Ni(s)": [2.13], "C11–Ni(s)": [2.13], "C13–Ni(s)": [2.12]}, "own_bonds_Å": {"Cl1–Si2": 2.21, "Si2–Cl3": 2.11, "Si2–Cl4": 2.67, "Si2–C5": 1.93, "C5–C7": 1.52, "C7–C9": 1.41, "C9–C11": 1.48, "C5–C13": 1.51, "C11–C13": 1.41}, "bader_charge_e": -0.74, "bader_charges_e": {"Cl1": -0.67, "Si2": 1.9, "Cl3": -0.71, "Cl4": -0.51, "C5": -0.59, "C7": -0.13, "C9": -0.1, "C11": -0.1, "C13": -0.13}, "work_function_eV": {"clean": 4.95, "with_it": 4.94}, "d_band_centre_of_the_bonded_atoms_when_clean_eV": -1.45, "largest_move_of_a_slab_atom_Å": 0.35, "wavenumbers_cm-1": "100i 49 55 64 85 110 119 132 152 169 189 219 246 277 324 359 428 475 560 665 735 741 754 769 838 874 926 956 985 1053 1073 1113 1174 1234 1307 1333 1391 2824 3075 3078 3091 3101", "structure_Å": "Cl1 0.00 0.00 2.08; Si2 1.93 -0.46 3.04; Cl3 1.82 0.57 4.88; Cl4 2.06 -2.80 1.76; C5 3.03 0.55 1.81; H6 2.59 0.05 0.92; C7 2.79 2.05 1.83; H8 1.85 2.47 2.19; C9 4.03 2.71 1.94; H10 4.18 3.69 2.38; C11 5.11 1.69 1.95; H12 6.10 1.90 2.37; C13 4.53 0.41 1.86; H14 5.02 -0.50 2.22; Ni(s) -0.05 0.06 -0.34; Ni(s) 2.67 -2.52 -0.44; Ni(s) 0.93 -4.31 0.08; Ni(s) 3.13 3.17 0.07; Ni(s) 5.62 0.80 0.09"}}, "notes": ["cyclo[CH(SiCl3)CHCHCHCH]* is taken as it lands from the gas, with no full bond from its Si to the slab. A form with one may be much lower, and may be the one in which it lands on another face."], "run_times": ["a search for a fragment's poses with the learned potential PET-MAD (86 atoms): 861 s on 16 vCPUs (AMD EPYC).", "a search for a step's saddles with the learned potential PET-MAD (86 atoms): 872 s on 16 vCPUs (AMD EPYC).", "rev-vdW-DF2 search for a saddle and its ends in our DFT code, with the learned potential PET-MAD choosing the steps, 2 runs (86 atoms): 527 to 765 s each on 16 vCPUs (AMD EPYC).", "rev-vdW-DF2 relaxation of a slab in our DFT code (72 atoms): 23 s on 16 vCPUs (AMD EPYC).", "rev-vdW-DF2 single point on a slab in our DFT code, with a search for lower electronic states, 3 runs (72 to 86 atoms): 17 to 244 s each on 16 vCPUs (AMD EPYC).", "r²SCAN+rVV10 single point on a slab in our DFT code, with a search for lower electronic states, 2 runs (72 to 86 atoms): 100 to 319 s each on 16 vCPUs (AMD EPYC).", "optB88-vdW single point on a slab in our DFT code, with a search for lower electronic states, 2 runs (72 to 86 atoms): 37 to 57 s each on 16 vCPUs (AMD EPYC).", "RPBE single point on a slab in our DFT code, with a search for lower electronic states, 2 runs (72 to 86 atoms): 30 to 60 s each on 16 vCPUs (AMD EPYC).", "searches for saddles and their ends with a learned potential, and not DFT (86 atoms): 25 s on one shared H100.", "rev-vdW-DF2 force constants of an adsorbate by finite differences in our DFT code, 3 runs (86 atoms): 301 to 657 s each on 16 vCPUs (AMD EPYC)."]}